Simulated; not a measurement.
{"formula": "CsNdTa2O7", "space_group": "P4/mmm", "property": "point defect", "of": {"defect": "Nd vacancy"}, "method": {"name": "r²SCAN supercell at one k-point, searched from several starting structures in PBEsol, corrected for its size, and set against HSE06's band edges", "program": "VASP 6.6.1, with our DFT code for the band edges and the permittivity, and pydefect 0.10.1 for the correction"}, "notes": ["Charges from +1 to −3 were calculated, in a supercell of 88 atoms whose images lie 11.0 Å apart. There, at one mean-value k-point, away from Γ, VASP relaxed 18 defect structures with PBEsol, and then, with r²SCAN, the best at each charge that the defect held. A relaxation stops, often at its first step in the second functional, once it is predicted to gain under 4 meV more in the first or 8 meV in the second, and that gain is counted. One that runs out of steps may have up to 50 meV left. The size correction (after Kumagai and Oba) uses a static permittivity taken as 11 to over 200 by axis. In our DFT code's perturbation theory with r²SCAN a polar vibration is imaginary, at 39i cm⁻¹, so the crystal has no static permittivity of its own, and that vibration is taken as real and very soft.", "The remaining notes are on the crystal's structure and ground state.", "Nd is calculated as trivalent, with its 4f electrons held in the core, so their moment and levels are left out. Its PAW file is pslibrary's, regenerated with an added f projector that was set by agreement with VASP.", "The gap in r²SCAN is usually too narrow, but the 4f levels that are left out, above all Pr's and Tb's, can really lie inside a wide gap, and make the real one narrower still.", "The ground state's values with spin–orbit coupling are our DFT code's without it, plus the changes that VASP finds in r²SCAN, since our DFT code can't add it with our PAW files that hold 4f electrons in the core."], "caution": "Some of these results are doubtful; see the notes after them.", "values": {"stable_charges": null, "transition_levels": null, "formation_energy_with_fermi_level_at_valence_band_top_eV": null, "formation_energy_with_fermi_level_in_mid_gap_eV": null}, "structure": {"cell": {"a": 3.882, "c": 11.376}, "sites": [["Cs", "1a", 0, 0, 0], ["Nd", "1b", 0, 0, 0.5], ["Ta", "2h", 0.5, 0.5, 0.3036], ["O", "1d", 0.5, 0.5, 0.5], ["O", "2h", 0.5, 0.5, 0.1467], ["O", "4i", 0, 0.5, 0.3417]], "relaxed_in": "r²SCAN", "starting_structure": "a calculated one from the Open Quantum Materials Database"}, "ground_state": {"method": "r²SCAN", "program": "our DFT code", "energy_above_hull_meV_per_atom": 32, "magnetic_order_without_4f_moments": "none"}, "notes_on_the_results": {"notes": ["By its imaginary polar vibration the perfect crystal would distort at 0 K, and these numbers are for the undistorted form.", "The band edges are HSE06's, by our DFT code, 3.6 eV apart. Aligned by the mean electrostatic potential, HSE06's valence-band top lies 0.73 eV below r²SCAN's, and its conduction-band bottom 0.28 eV above r²SCAN's, whose gap is 2.61 eV with the supercell's settings. These values leave out spin–orbit coupling, which narrows the ground state's gap by 0.03 eV. The 4f electrons of Nd are held in the core, so any band edge, level or trapping that they would bring is left out. Unless it is said below, a deep level stays put while those edges move, so its depth changes by that edge's shift.", "The defect's levels aren't settled, since at a charge of −1 and −3 the whole cell rearranged. Started from the same rearrangement, the perfect supercell falls by 1.92 eV in PBEsol, so at the search's rough settings the crystal itself isn't stable.", "The study goes on without counting those runs of the defect, so none of the numbers below is settled. That leaves no calculated state at a charge of −3, though one there may be stable. It may lie far lower, so any formation energy below may be far too high, and any charge beyond those that were calculated is a guess. Started from the distortion around one of the defect's states, the perfect supercell falls by 1.92 eV in PBEsol, and each state's energy may hold a gain of that kind. As the Fermi level rises through the gap, the defect's charge goes from 0 to −1, then −2. (0/−1) isn't settled: at a charge of 0, a further hole may well be held like the one before it, but this method can't show by how much. (−1/−2) isn't settled: at a charge of −1, a state that holds its hole may be missing. It isn't known whether the defect can turn positive. At a charge of −2 the hole has a wide orbital made of the band's own states, so that hole's energy is counted from the valence-band top, and moves with it from r²SCAN to HSE06.", "At a charge of −2, with one unpaired electron and 38% of the atoms' spin on three O, its 12 nearest O (at first 2.65 to 2.75 Å away) move by up to 0.4 Å outwards and 0.1 Å inwards.", "Formation energy, not settled: 1.99 eV with the Fermi level in mid-gap (5.59 eV or less at the valence-band top and −1.64 eV at the conduction-band bottom), under the conditions of growth that favour the defect most, with a chemical potential, counted from the element at 0 K, of −7.92 eV for Nd, in equilibrium with O₂ gas at 1000 K and 1 bar, solid Cs₈Ta₆O₁₉ from the Materials Project, solid Cs₃Ta₅O₁₄ from the Materials Project and solid NdTaO₄ from the Materials Project. Under the conditions that favour it least, it costs 5.20 eV more. Where the energy is below zero, the defect would form until it had moved the Fermi level. These energies put the crystal 32 meV per atom above its competing phases of other formulas, so it is taken as level with them, which narrows the chemical potentials' range or fixes them.", "At a charge of −1 and −3 at least one starting structure didn't settle, or rearranged the whole cell, and is left out. At a charge of −1 or above, the vacancy's holes can bond the anions around it in many ways. So further starting structures brought those anions together, or moved one towards the empty site. The most promising new structures, if any, were also relaxed in r²SCAN, and count where it finds them clearly lower. A still lower one isn't ruled out.", "These further numbers aren't settled. States at a charge of −1 and −3 aren't counted, since the whole cell rearranged. If they are counted, then by r²SCAN's own states, at −1, −2 and −3, (−1/−3) lies 0.73 eV above the valence-band top, and the metastable (−1/−2) lies 1.65 eV above the valence-band top. A carrier in a wide orbital is counted from its band edge there, and moves with it from r²SCAN to HSE06. The energy of so spread a hole depends on the cell. At its one k-point, the perfect crystal's highest filled level lies 0.03 eV below the valence-band top. A rearranged cell's energy may include the 1.92 eV that the perfect supercell gains too. The formation energy in mid-gap is then −0.01 eV, under the conditions of growth that favour the defect most."], "on_the_method": {"known_error": "This sort of defect wasn't checked systematically, but donors' levels deeper than 0.1 eV were 0.4 eV from measured ones on average, and anion vacancies' 0.6 eV; formation energies were 0.5 eV off for Schottky and Frenkel pairs, nearly all in halides, and a like calculation of neutral oxygen vacancies was 0.8 eV off."}}, "run_times": {"this_property": ["Our DFT code, r²SCAN single point (11 atoms, 50 k-points): 7 s on 4 vCPUs (AMD EPYC).", "Our DFT code, HSE06 single point with band energies (11 atoms, 50 k-points, bands at 3 k-points): 56 s on 16 vCPUs (AMD EPYC).", "Our DFT code, r²SCAN single point with band energies (11 atoms, 128 k-points, bands at 4 k-points): 10 s on 4 vCPUs (AMD EPYC).", "Our DFT code, r²SCAN DFPT Γ-point phonons, permittivity and Born charges with their ground state (11 atoms, 100 k-points, 400-point k-mesh for the field's response in a reduced basis, 1,536-point k-mesh for the sum of the electric susceptibility): 3.1 min on 16 vCPUs (AMD EPYC).", "pydefect, finite-size charge corrections, 21 runs: 4 to 9 s each on 4 vCPUs, summing to 1.8 min.", "Its runs, timed or not, include those on the perfect crystal, and any on an element, but not those behind its hull of competing phases."]}}